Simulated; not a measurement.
{"property": "how strain changes a point defect's energies", "host": "B2 RuAl", "formula": "RuAl", "defect": "Rh on a site of Ru", "symbol": "Rh_Ru", "method": "Plane-wave PAW DFT, in a supercell of 128 sites with 6×6×6 k-points, Methfessel–Paxton smearing of 0.2 eV and the defect's own symmetry, at 0 K and without vibrations, dispersion or spin–orbit coupling. It started on that site and was rattled and relaxed, and no other site was searched. PBEsol relaxed the atoms to 0.005 eV/Å without strain, and to 0.01 at each strain of the series. r²SCAN and RPBE each moved the atoms again, without strain. Each method has its own lattice and elastic constants, and its cutoff's middle is 390 eV in PBEsol, 450 eV in r²SCAN and 390 eV in RPBE. Each relaxed cell was searched for lower electronic states of that symmetry. A strained one starts from the unstrained structure and magnetic order, so another form may come lower under strain. Dipoles come from the stress less the perfect supercell's, averaged over the defect's own symmetry.", "known_error": "On about 4×4×4 k-points the main method (PBEsol, or RPBE in Fe, Co and Ni) missed 63 measured volumes of solutes and vacancies in elemental metals by just over 25% of their mean size on average, with every clear sign right, which narrowly fails a mark that was set beforehand. It was worst in iron and for both vacancies that were checked, whose contractions came out about twice the measured ones. No compound was checked. The series' departures from straight lines depend on the k-mesh, and are unsure.", "definitions": "Strain and stress are positive in tension. The conventional cell's a lies along x and its b in the plane of x and y, and tensors are listed as xx, yy, zz, yz, xz and xy. The elastic dipole is minus the formation energy's slope in the strain, with the atoms' chemical potentials fixed. The relaxation volume is that energy's slope in the pressure, where 1 Å³ is 6.24 meV/GPa. It's the crystal's change of volume at a fixed number of sites. An atom's listed neighbours are only its nearest, and may leave out bonds that are over about a tenth longer. Under biaxial strain the crystal is a film on the named plane with a free face, and under uniaxial stress a bar along the named direction with free sides, both by linear elasticity.", "notes": [], "host_crystal": {"space_group": "Pm-3m", "a_b_c_Å": {"PBEsol": [2.976, 2.976, 2.976], "r²SCAN": [2.983, 2.983, 2.983], "RPBE": [3.021, 3.021, 3.021]}, "volume_per_atom_Å3": {"PBEsol": 13.18, "r²SCAN": 13.27, "RPBE": 13.79}, "bulk_modulus_GPa": {"PBEsol": 219, "r²SCAN": 221, "RPBE": 194}, "elastic_constants_in_PBEsol_GPa": {"C11": 337, "C12": 160, "C44": 136}}, "structure_in_PBEsol": {"point_group_within_0.04_Å": "m-3m", "in_words": "One Rh has 8 Al at 2.58 Å, and lies on a site of Ru, which in the perfect crystal has 8 neighbours at a mean 2.58 Å.", "nearest_atoms_Å": ["Rh 0.00 0.00 0.00", "Al 1.49 1.49 1.49", "Al -1.49 1.49 1.49", "Al -1.49 -1.49 1.49", "Al 1.49 1.49 -1.49", "Al -1.49 1.49 -1.49", "Al 1.49 -1.49 1.49", "Al -1.49 -1.49 -1.49", "Al 1.49 -1.49 -1.49"]}, "Bader_charges_and_volumes_in_PBEsol": "Rh -1.90 e and 20.7 Å³; the perfect host's Al +1.95 e and 5.3 Å³; the perfect host's Ru -1.95 e and 21.1 Å³", "elastic_dipole_eV": {"PBEsol": [-0.3, -0.3, -0.3, 0.0, 0.0, 0.0], "r²SCAN": [-0.3, -0.3, -0.3, 0.0, 0.0, 0.0], "RPBE": [-0.2, -0.2, -0.2, 0.0, 0.0, 0.0]}, "relaxation_volume_Å3": {"PBEsol": -0.2, "r²SCAN": -0.2, "RPBE": -0.2}, "slopes_of_the_formation_energy": {"meV_per_%_of_biaxial_strain": {"(0 0 1)": {"PBEsol": 3, "r²SCAN": 4, "RPBE": 2}}, "meV_per_%_of_strain_under_uniaxial_stress": {"[1 0 0]": {"PBEsol": 1, "r²SCAN": 1, "RPBE": 1}}}, "agreement_of_the_methods": "Each of the defect's volumes and slopes has 3 methods. All are close to zero in every method.", "series_in_PBEsol": {"hydrostatic_pressure": {"volume_change_%": [-1.5, 0.0, 1.5], "pressure_GPa": [3.41, 0.0, -3.17], "defect": {"change_in_formation_energy_meV": [-5, 0, 5], "mean_distance_from_Rh_to_its_8_nearest_Al_Å": [2.571, 2.584, 2.596]}}, "biaxial_strain_on_(0 0 1)": {"strain_%": [-2.0, -1.0, 0.0, 1.0, 2.0], "stress_GPa": [-7.35, -3.56, 0.0, 3.35, 6.53], "volume_change_per_unit_strain": 1.05, "defect": {"change_in_formation_energy_meV": [-2, -2, 0, 5, 13], "mean_distance_from_Rh_to_its_8_nearest_Al_Å": [2.565, 2.575, 2.584, 2.593, 2.602]}}, "uniaxial_stress_along_[1 0 0]": {"strain_%": [-1.0, 0.0, 1.0], "stress_GPa": [-2.4, 0.0, 2.28], "volume_change_per_unit_strain": 0.36, "defect": {"change_in_formation_energy_meV": [0, 0, 2], "mean_distance_from_Rh_to_its_8_nearest_Al_Å": [2.581, 2.584, 2.587]}}}, "run_times": ["PBEsol relaxation, in the DFT code (128 atoms): 42 s on 32 vCPUs (AMD EPYC 9755).", "PBEsol relaxation and search for lower states of the perfect supercell, in the DFT code (128 atoms): 69 s on 32 vCPUs (AMD EPYC).", "PBEsol relaxation and search for lower states, in the DFT code (128 atoms): 322 s on 32 vCPUs (AMD EPYC).", "PBEsol relaxations and searches for lower states under strain of the perfect supercell, in the DFT code, 3 runs (128 atoms): 167 to 805 s each on 32 vCPUs (AMD EPYC).", "PBEsol relaxations and searches for lower states under strain, in the DFT code, 3 runs (128 atoms): 595 to 1,118 s each on 32 vCPUs (AMD EPYC).", "r²SCAN relaxation and search for lower states of the perfect supercell, in the DFT code (128 atoms): 114 s on 32 vCPUs (AMD EPYC).", "r²SCAN relaxation and search for lower states, in the DFT code (128 atoms): 1,525 s on 32 vCPUs (Intel Xeon).", "RPBE relaxation and search for lower states of the perfect supercell, in the DFT code (128 atoms): 80 s on 32 vCPUs (AMD EPYC).", "RPBE relaxation and search for lower states, in the DFT code (128 atoms): 580 s on 32 vCPUs (AMD EPYC 9755)."]}